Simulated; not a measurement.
{"material": "amorphous SiO₂/largely crystalline HfO₂ with an oxide layer of 50% B and 50% Ca", "family": "dipole layers between amorphous silica and largely crystalline hafnia", "design": {"dopant": "Ca", "codopant": "B", "share": 50}, "added_cations_1e14_per_cm2": {"B": 3.63, "Ca": 3.63}, "method": "Learned potentials made this structure. NEP89 quenched the two films, and PET-MAD relaxed them, and then, with every mass set to 25 u, melted the middle of the stack at 5000 K, held it at 3200 K for 4.5 ps, cooled it to 1400 K in 9 ps and then to 100 K, and relaxed it. r²SCAN at 500 eV (PAW, Γ point, dipole correction) then relaxed it for up to 12 steps, towards 0.12 eV/Å. Atoms tagged 0 stayed where the potentials put them, and those tagged 2 moved as one body. The undoped stacks' and crystalline oxides' values were calculated beforehand in the DFT code, with the same PAW files. A threshold shift is the vacuum step of a blank, which is the same stack with a layer of HfO₂, less this stack's.", "check_against_measurements": "This method missed its check: for six elements, differences between mean shifts were 0.32 V off, where 0.25 was allowed and predicting no change gives 0.44. That supports a large change's direction, and not its size. The other quantities are unchecked. No measured shift was compared for B. No measured shift was compared for Ca.", "limits": "There is no silicon channel, gate metal or fixed charge, and the layer was put at the interface by hand. The potentials have no explicit long-range electrostatics. PET-MAD's energies favour large dipoles more than r²SCAN's do, so it probably exaggerates differences between layers. The slab's free faces can set its gap. The melt's height is fixed by an assumed volume for each oxide, which the added thickness mostly repeats.", "note": "This is one small glass. Its step scatters from glass to glass by 0.6 to 1.2 V, depending on the layer, so only the mean of many is a prediction. A state's shares are as the DFT code divides it among the atoms, and another division would give other shares.", "zero_of_the_shifts": "The blank only adds HfO₂ to HfO₂, which should shift nothing, yet its vacuum step lies 0.26 ± 0.05 V from that of the stack with no layer, for an unknown cause. So the zero of these shifts is unsure by about that much, and those from the blank were mostly more negative than the measured ones.", "threshold_shift_of_all_cells_V": {"mean": -0.657, "standard_error": 0.076, "cells": 128, "mean_from_the_stack_with_no_layer": -0.392}, "r2SCAN": {"vacuum_step_hafnia_less_silica_eV": -0.776, "slab_gap_eV": 4.173, "highest_filled_state_shares": {"O": 0.94, "Si": 0.04, "Hf": 0.0, "B": 0.0, "Ca": 0.02}, "lowest_empty_state_shares": {"O": 0.4, "Si": 0.0, "Hf": 0.59, "B": 0.0, "Ca": 0.01}, "threshold_shift_V": -0.717, "largest_force_left_eV_per_angstrom": 0.707, "dopants": {"B": {"effective_coordination_number": 2.96, "oxygen_bond_angstrom": 1.372, "share_of_its_oxygens_on_Si": 0.42, "share_of_its_oxygens_on_Hf": 0.58}, "Ca": {"effective_coordination_number": 4.1, "oxygen_bond_angstrom": 2.329, "share_of_its_oxygens_on_Si": 0.33, "share_of_its_oxygens_on_Hf": 0.72}}, "Si_O_Si_bridges": 42, "oxygens_on_one_Si": 12, "O_O_bonds": 0}, "HSE06_on_that_structure": {"vacuum_step_hafnia_less_silica_eV": -0.857, "slab_gap_eV": 5.28}, "structure_from_the_learned_potentials": {"cell_angstrom": [10.5, 10.5, 29.0], "elements": "O Si Si O O Si Si O O Si O O Si O O O O O Si O O O O O O O O O Si O O Si O O O Si Si O O O Si O O O Si O O Si O O Si Si Si O Si O O O O Si O O Si Si Si O Si Si O O O O Hf Hf O Hf Hf O O O Hf Hf O O O O O O O O O O Hf O O O Hf Hf Hf O O O O O O Hf O Hf O O O O O O O O O Hf Hf Hf O O O Hf O O O Hf O O Hf Hf Hf O O Hf O O Hf O O Hf O Hf O O O B O O O O B O B Ca Ca Ca O B O Ca", "tags": "100010111110100100110000101010101110111100001000010111000110101000100110121112112212122212122221121221112221121211222221211111121211212222111122111111111111111111", "positions_angstrom": [[10.24, 0.226, 10.021], [2.773, 7.508, 6.302], [5.548, 6.995, 7.106], [3.584, 1.217, 8.047], [2.22, 1.285, 10.429], [3.217, 6.475, 8.812], [0.066, 4.361, 10.533], [3.486, 3.376, 12.534], [3.662, 9.824, 9.941], [3.102, 7.483, 13.287], [8.102, 2.401, 9.714], [2.497, 7.604, 7.902], [10.306, 0.844, 13.885], [8.548, 8.969, 6.144], [0.393, 4.509, 6.881], [0.502, 1.056, 12.43], [6.854, 7.806, 7.618], [10.115, 5.268, 9.244], [3.58, 0.948, 9.635], [2.792, 8.688, 12.197], [9.142, 8.653, 8.714], [6.147, 5.694, 6.345], [2.276, 0.732, 5.915], [8.913, 0.657, 7.681], [1.417, 4.836, 11.284], [10.33, 0.14, 5.537], [0.206, 2.768, 10.279], [8.212, 4.478, 7.588], [0.657, 1.313, 10.816], [4.796, 1.503, 5.765], [9.118, 4.437, 11.307], [2.027, 4.667, 6.834], [3.119, 7.131, 10.259], [7.282, 8.778, 14.316], [4.745, 2.046, 10.107], [0.05, 9.358, 9.135], [5.143, 3.647, 9.77], [8.807, 0.288, 13.688], [8.132, 9.16, 11.705], [0.545, 10.295, 14.926], [6.69, 4.342, 7.045], [7.545, 0.778, 5.421], [4.416, 7.71, 6.15], [2.776, 3.269, 6.425], [7.632, 9.805, 13.181], [5.593, 3.934, 8.188], [2.401, 5.958, 5.867], [9.656, 5.201, 7.696], [9.346, 6.672, 7.085], [6.554, 0.176, 12.202], [8.824, 0.057, 6.149], [3.044, 4.675, 11.755], [0.047, 9.676, 16.395], [1.11, 8.64, 10.116], [1.202, 10.078, 6.242], [2.55, 5.073, 8.323], [4.798, 6.534, 8.466], [9.973, 8.163, 16.268], [3.945, 4.61, 10.312], [6.364, 1.635, 6.178], [6.411, 3.999, 10.739], [6.475, 1.238, 7.76], [7.888, 3.371, 11.053], [3.366, 1.736, 6.532], [7.773, 1.135, 8.744], [0.888, 9.844, 7.833], [2.677, 8.65, 10.6], [8.456, 7.984, 7.41], [6.737, 3.186, 5.933], [1.595, 7.289, 13.986], [7.289, 10.487, 9.824], [1.851, 8.677, 5.649], [4.247, 3.376, 19.493], [4.494, 2.136, 23.153], [4.29, 2.33, 15.456], [6.215, 5.75, 18.351], [1.078, 8.659, 19.42], [2.743, 0.988, 23.577], [10.155, 2.319, 14.605], [4.812, 7.081, 17.68], [2.741, 10.054, 22.05], [6.247, 10.052, 22.048], [8.159, 5.476, 14.049], [4.494, 3.389, 21.572], [10.477, 2.373, 18.252], [6.246, 8.68, 23.518], [9.744, 8.679, 23.53], [8.005, 8.641, 21.567], [6.282, 9.787, 19.946], [2.742, 6.241, 23.579], [2.196, 3.6, 15.377], [4.494, 0.665, 21.762], [9.742, 4.799, 22.054], [7.994, 5.917, 21.759], [6.245, 0.988, 23.576], [4.355, 9.722, 17.712], [7.817, 8.546, 19.407], [4.494, 7.387, 23.15], [2.821, 6.03, 17.978], [0.986, 8.641, 21.567], [7.996, 3.391, 21.57], [9.702, 9.388, 19.815], [6.248, 7.263, 19.754], [2.554, 2.173, 19.465], [0.993, 0.668, 21.761], [2.74, 4.8, 22.057], [4.492, 5.914, 21.764], [3.016, 0.63, 18.156], [6.079, 4.451, 19.912], [6.245, 3.429, 23.524], [2.753, 9.931, 19.864], [7.996, 0.668, 21.758], [2.252, 1.644, 16.56], [0.534, 6.978, 18.566], [0.993, 3.39, 21.574], [2.74, 8.68, 23.518], [6.244, 6.239, 23.577], [7.996, 2.135, 23.152], [6.244, 4.801, 22.054], [8.432, 3.655, 14.355], [4.495, 8.64, 21.567], [4.748, 1.861, 18.259], [2.874, 7.462, 19.39], [5.972, 2.52, 16.694], [1.143, 4.669, 17.688], [1.214, 9.768, 17.599], [9.762, 4.512, 19.938], [7.995, 7.387, 23.15], [0.248, 5.958, 15.298], [9.74, 3.427, 23.528], [9.906, 6.162, 17.16], [0.501, 3.092, 16.411], [0.99, 7.388, 23.151], [2.701, 4.736, 19.891], [9.741, 6.235, 23.579], [9.744, 10.049, 22.052], [9.744, 0.984, 23.579], [0.991, 5.916, 21.763], [4.624, 8.546, 19.341], [6.881, 4.054, 17.457], [7.411, 1.331, 17.472], [0.947, 3.579, 19.479], [2.744, 3.43, 23.529], [0.993, 2.134, 23.156], [9.316, 4.186, 16.339], [7.576, 9.436, 17.612], [4.312, 4.606, 17.876], [8.098, 0.154, 17.287], [9.371, 0.248, 16.776], [3.384, 6.027, 12.596], [2.296, 6.73, 16.225], [8.092, 6.658, 18.022], [2.972, 2.561, 15.726], [4.204, 7.946, 14.304], [1.432, 6.636, 15.177], [8.237, 3.045, 19.128], [9.292, 7.289, 14.006], [5.336, 2.395, 13.09], [7.764, 2.752, 12.532], [7.303, 10.116, 11.109], [6.808, 2.72, 14.916], [5.485, 8.516, 15.848]]}, "structure_after_r2SCAN": {"cell_angstrom": [10.5, 10.5, 29.0], "elements": "O Si Si O O Si Si O O Si O O Si O O O O O Si O O O O O O O O O Si O O Si O O O Si Si O O O Si O O O Si O O Si O O Si Si Si O Si O O O O Si O O Si Si Si O Si Si O O O O Hf Hf O Hf Hf O O O Hf Hf O O O O O O O O O O Hf O O O Hf Hf Hf O O O O O O Hf O Hf O O O O O O O O O Hf Hf Hf O O O Hf O O O Hf O O Hf Hf Hf O O Hf O O Hf O O Hf O Hf O O O B O O O O B O B Ca Ca Ca O B O Ca", "tags": "100010111110100100110000101010101110111100001000010111000110101000100110121112112212122212122221121221112221121211222221211111121211212222111122111111111111111111", "positions_angstrom": [[10.175, 0.236, 9.957], [2.773, 7.508, 6.302], [5.548, 6.995, 7.106], [3.584, 1.217, 8.047], [2.111, 1.337, 10.319], [3.217, 6.475, 8.812], [0.003, 4.38, 10.569], [3.284, 3.259, 12.426], [3.592, 9.857, 10.036], [2.845, 7.307, 13.27], [8.123, 2.422, 9.651], [2.497, 7.604, 7.902], [10.044, 0.294, 13.61], [8.548, 8.969, 6.144], [0.393, 4.509, 6.881], [0.475, 0.772, 12.357], [6.854, 7.806, 7.618], [10.115, 5.268, 9.244], [3.512, 0.956, 9.627], [2.641, 8.585, 12.229], [9.142, 8.653, 8.714], [6.147, 5.694, 6.345], [2.276, 0.732, 5.915], [8.913, 0.657, 7.681], [1.382, 4.879, 11.217], [10.33, 0.14, 5.537], [0.071, 2.765, 10.498], [8.212, 4.478, 7.588], [0.58, 1.273, 10.819], [4.796, 1.503, 5.765], [9.014, 4.548, 11.292], [2.027, 4.667, 6.834], [3.123, 7.146, 10.251], [7.005, 8.184, 13.95], [4.694, 2.028, 10.132], [0.05, 9.358, 9.135], [5.141, 3.632, 9.77], [8.686, -0.429, 13.156], [7.63, 8.67, 11.294], [0.26, 9.701, 14.61], [6.69, 4.342, 7.045], [7.545, 0.778, 5.421], [4.416, 7.71, 6.15], [2.776, 3.269, 6.425], [7.339, 9.244, 12.855], [5.593, 3.934, 8.188], [2.401, 5.958, 5.867], [9.656, 5.201, 7.696], [9.346, 6.672, 7.085], [6.33, -0.156, 12.04], [8.824, 0.057, 6.149], [2.985, 4.615, 11.7], [-0.331, 8.9, 15.942], [1.064, 8.626, 10.133], [1.202, 10.078, 6.242], [2.55, 5.073, 8.323], [4.798, 6.534, 8.466], [9.583, 7.43, 15.598], [3.945, 4.591, 10.298], [6.364, 1.635, 6.178], [6.415, 3.95, 10.737], [6.475, 1.238, 7.76], [7.896, 3.333, 11.017], [3.366, 1.736, 6.532], [7.773, 1.135, 8.744], [0.888, 9.844, 7.833], [2.622, 8.631, 10.634], [8.456, 7.984, 7.41], [6.737, 3.186, 5.933], [1.296, 6.869, 13.701], [7.19, 10.476, 9.727], [1.851, 8.677, 5.649], [3.846, 2.302, 19.075], [4.034, 1.014, 22.717], [3.885, 1.266, 14.97], [5.841, 4.713, 17.958], [0.546, 7.62, 18.946], [2.283, -0.134, 23.141], [9.614, 1.65, 14.413], [4.426, 6.015, 17.275], [2.281, 8.932, 21.614], [5.786, 8.93, 21.612], [7.831, 5.108, 14.517], [4.034, 2.267, 21.135], [10.098, 1.428, 17.828], [5.786, 7.558, 23.082], [9.284, 7.556, 23.093], [7.545, 7.519, 21.13], [5.82, 8.686, 19.5], [2.282, 5.118, 23.142], [1.878, 2.637, 14.957], [4.034, -0.457, 21.326], [9.281, 3.677, 21.618], [7.533, 4.795, 21.322], [5.785, -0.135, 23.14], [3.96, 8.657, 17.388], [7.387, 7.522, 18.969], [4.033, 6.265, 22.714], [2.538, 4.96, 17.369], [0.526, 7.519, 21.13], [7.536, 2.269, 21.133], [9.23, 8.456, 19.428], [5.818, 6.178, 19.374], [2.138, 1.119, 19.055], [0.533, -0.454, 21.325], [2.28, 3.678, 21.62], [4.032, 4.792, 21.327], [2.624, -0.418, 17.767], [5.643, 3.363, 19.494], [5.785, 2.307, 23.088], [2.296, 8.827, 19.436], [7.536, -0.454, 21.322], [1.894, 0.731, 16.224], [-0.347, 6.182, 18.011], [0.532, 2.268, 21.138], [2.279, 7.558, 23.082], [5.784, 5.117, 23.141], [7.536, 1.013, 22.716], [5.784, 3.679, 21.617], [7.996, 3.188, 14.355], [4.035, 7.517, 21.13], [4.362, 0.808, 17.833], [2.283, 6.372, 18.764], [5.459, 1.732, 16.283], [0.878, 3.73, 17.318], [0.78, 8.825, 17.178], [9.343, 3.461, 19.528], [7.535, 6.265, 22.713], [-0.042, 5.188, 14.651], [9.279, 2.305, 23.092], [9.244, 5.467, 16.432], [0.208, 2.254, 16.079], [0.53, 6.266, 22.715], [2.373, 3.688, 19.439], [9.28, 5.113, 23.142], [9.284, 8.927, 21.616], [9.283, -0.138, 23.143], [0.531, 4.794, 21.326], [4.128, 7.425, 18.947], [6.682, 3.046, 17.119], [6.823, 0.32, 16.642], [0.565, 2.613, 19.072], [2.283, 2.308, 23.093], [0.533, 1.012, 22.72], [9.061, 3.447, 16.12], [7.185, 8.51, 17.182], [4.049, 3.425, 17.312], [7.64, -0.781, 16.743], [8.945, -0.621, 16.375], [3.389, 5.935, 12.551], [2.01, 5.762, 15.71], [7.491, 5.849, 17.456], [2.601, 1.558, 15.32], [3.797, 7.803, 14.404], [1.115, 5.906, 14.687], [7.872, 1.975, 18.764], [8.992, 6.629, 13.456], [4.813, 1.809, 12.84], [7.917, 2.569, 12.404], [7.02, 9.847, 10.882], [6.232, 2.355, 14.496], [5.418, 7.657, 15.701]]}, "run_times": ["melt and quench of 2 cells with the learned potential PET-MAD, 64 runs (162 atoms): 2,116 to 6,489 s each on 4 vCPUs (AMD EPYC, Intel Xeon).", "r²SCAN relaxation, 128 runs (162 atoms): 113 to 1,052 s each on 16 vCPUs (AMD EPYC, Intel Xeon).", "HSE06 single point, 4 runs (162 atoms): 430 to 796 s each on 16 vCPUs (AMD EPYC, Intel Xeon)."]}